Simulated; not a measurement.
{"material": "amorphous SiO₂/largely crystalline HfO₂ with an oxide layer of 75% Lu and 25% Sc", "family": "dipole layers between amorphous silica and largely crystalline hafnia", "design": {"dopant": "Sc", "codopant": "Lu", "share": 75}, "added_cations_1e14_per_cm2": {"Lu": 5.44, "Sc": 1.81}, "method": "Learned potentials made this structure. NEP89 quenched the two films, and PET-MAD relaxed them, and then, with every mass set to 25 u, melted the middle of the stack at 5000 K, held it at 3200 K for 4.5 ps, cooled it to 1400 K in 9 ps and then to 100 K, and relaxed it. r²SCAN at 500 eV (PAW, Γ point, dipole correction) then relaxed it for up to 12 steps, towards 0.12 eV/Å. Atoms tagged 0 stayed where the potentials put them, and those tagged 2 moved as one body. The undoped stacks' and crystalline oxides' values were calculated beforehand in the DFT code, with the same PAW files. A threshold shift is the vacuum step of a blank, which is the same stack with a layer of HfO₂, less this stack's.", "check_against_measurements": "This method missed its check: for six elements, differences between mean shifts were 0.32 V off, where 0.25 was allowed and predicting no change gives 0.44. That supports a large change's direction, and not its size. The other quantities are unchecked. No measured shift was compared for Lu. Measured with Sc alone, in other stacks: −0.05 V for a whole film of its oxide, with fixed charge taken out (Adachi et al., ECS Transactions 11(4), 157, 2007).", "limits": "There is no silicon channel, gate metal or fixed charge, and the layer was put at the interface by hand. The potentials have no explicit long-range electrostatics. PET-MAD's energies favour large dipoles more than r²SCAN's do, so it probably exaggerates differences between layers. The slab's free faces can set its gap. The melt's height is fixed by an assumed volume for each oxide, which the added thickness mostly repeats.", "note": "This is one small glass. Its step scatters from glass to glass by 0.6 to 1.2 V, depending on the layer, so only the mean of many is a prediction. A state's shares are as the DFT code divides it among the atoms, and another division would give other shares.", "zero_of_the_shifts": "The blank only adds HfO₂ to HfO₂, which should shift nothing, yet its vacuum step lies 0.26 ± 0.05 V from that of the stack with no layer, for an unknown cause. So the zero of these shifts is unsure by about that much, and those from the blank were mostly more negative than the measured ones. This layer's mean shift is negative from the blank and positive from the stack with no layer, so the calculation doesn't show which way it moves a threshold.", "threshold_shift_of_all_cells_V": {"mean": -0.256, "standard_error": 0.078, "cells": 124, "mean_from_the_stack_with_no_layer": 0.012}, "r2SCAN": {"vacuum_step_hafnia_less_silica_eV": -1.254, "slab_gap_eV": 4.191, "highest_filled_state_shares": {"Si": 0.0, "O": 0.84, "Hf": 0.03, "Lu": 0.12, "Sc": 0.0}, "lowest_empty_state_shares": {"Si": 0.0, "O": 0.39, "Hf": 0.6, "Lu": 0.0, "Sc": 0.0}, "threshold_shift_V": -0.351, "largest_force_left_eV_per_angstrom": 0.316, "dopants": {"Lu": {"effective_coordination_number": 5.03, "oxygen_bond_angstrom": 2.192, "share_of_its_oxygens_on_Si": 0.55, "share_of_its_oxygens_on_Hf": 0.48}, "Sc": {"effective_coordination_number": 4.8, "oxygen_bond_angstrom": 2.095, "share_of_its_oxygens_on_Si": 0.92, "share_of_its_oxygens_on_Hf": 0.0}}, "Si_O_Si_bridges": 39, "oxygens_on_one_Si": 18, "O_O_bonds": 0}, "structure_from_the_learned_potentials": {"cell_angstrom": [10.5, 10.5, 29.0], "elements": "Si Si O O Si O O Si O Si Si Si O O O O Si Si O O O O Si O O O O O Si O Si O O O O O Si O Si O Si O O O O O O O O O Si O Si Si Si Si O Si O O O O O Si Si O O O O O O Si O Hf O Hf O O O O O O O O O Hf O Hf Hf O O O O O O Hf Hf O Hf Hf O O O O O O Hf Hf O Hf Hf Hf O O Hf O Hf O O Hf O Hf O O Hf Hf O Hf O O O O O O Hf O O O O Hf O Hf O O O Lu O O Lu O O Lu Lu Sc Sc O O O O O Lu O Lu O", "tags": "01100001000110100010110101011010010101101011100000010111000111101101010122212111112121121221121211112112222111212221222222221211222111221122111111111111111111111111", "positions_angstrom": [[4.136, 7.156, 6.298], [7.179, 0.188, 10.987], [7.13, 1.687, 10.263], [8.192, 3.64, 8.616], [0.783, 10.255, 5.95], [3.46, 0.611, 8.982], [5.888, 6.121, 8.516], [4.757, 6.022, 11.628], [10.328, 5.417, 7.894], [1.398, 2.364, 6.443], [1.23, 7.497, 5.869], [7.263, 0.235, 13.887], [7.789, 9.441, 10.183], [1.045, 3.868, 6.019], [2.214, 4.563, 10.317], [9.166, 0.664, 8.815], [3.33, 0.616, 7.374], [4.938, 7.411, 8.913], [2.597, 0.128, 16.286], [4.761, 0.127, 6.835], [5.741, 3.346, 12.976], [1.245, 7.901, 12.36], [5.347, 4.935, 7.494], [3.649, 2.407, 10.523], [4.253, 4.158, 8.403], [5.611, 10.388, 11.302], [7.31, 9.97, 7.051], [1.168, 7.002, 10.028], [8.998, 8.392, 10.415], [4.71, 5.647, 6.178], [8.13, 3.001, 10.092], [0.608, 2.029, 7.824], [0.932, 1.259, 5.314], [1.185, 1.138, 10.196], [3.703, 7.352, 7.856], [4.802, 4.676, 10.784], [5.804, 9.42, 7.119], [6.133, 5.935, 12.572], [9.198, 5.13, 14.445], [8.168, 1.87, 6.669], [10.455, 1.606, 9.274], [9.794, 10.191, 6.546], [7.93, 0.494, 12.395], [7.55, 4.119, 11.086], [5.483, 7.501, 16.388], [0.265, 6.257, 5.425], [1.03, 7.616, 7.498], [5.348, 8.243, 6.051], [2.071, 10.156, 6.968], [5.714, 8.797, 8.623], [7.937, 3.423, 7.042], [9.705, 2.638, 10.306], [8.584, 0.428, 7.293], [2.749, 0.818, 10.425], [3.62, 3.936, 9.91], [1.22, 8.507, 10.867], [6.418, 3.913, 6.866], [10.377, 4.962, 6.332], [2.784, 7.264, 5.441], [4.755, 7.346, 10.574], [10.378, 9.298, 10.503], [7.944, 1.188, 17.839], [0.538, 1.534, 15.938], [0.256, 6.779, 8.663], [6.879, 4.377, 12.541], [8.831, 7.592, 11.774], [2.973, 2.084, 6.745], [9.312, 7.433, 9.113], [0.846, 8.879, 5.098], [2.537, 9.356, 10.529], [8.918, 4.305, 6.088], [2.15, 1.741, 16.266], [3.636, 0.281, 23.837], [10.256, 7.279, 22.374], [6.122, 2.029, 22.074], [8.803, 5.376, 19.767], [6.12, 5.528, 22.081], [3.467, 6.29, 12.511], [4.982, 2.116, 18.202], [4.804, 3.832, 20.203], [10.105, 5.537, 18.258], [8.086, 4.323, 13.568], [0.871, 9.027, 22.082], [7.221, 5.806, 18.623], [0.868, 5.53, 22.087], [0.871, 7.214, 18.346], [2.3, 0.326, 19.503], [2.343, 2.03, 23.466], [3.956, 9.053, 16.191], [8.884, 3.778, 23.842], [8.845, 2.034, 21.878], [10.084, 0.307, 20.234], [2.002, 8.166, 16.931], [3.598, 2.036, 21.882], [7.598, 3.556, 19.712], [10.256, 3.779, 22.371], [3.453, 1.98, 19.636], [2.15, 7.473, 19.845], [0.901, 3.864, 18.592], [8.79, 1.844, 19.684], [6.121, 9.028, 22.078], [10.124, 8.867, 18.125], [10.108, 3.804, 20.264], [3.596, 9.027, 21.885], [3.634, 3.778, 23.84], [8.842, 5.528, 21.886], [2.342, 5.528, 23.47], [3.276, 9.204, 19.867], [10.348, 9.088, 14.717], [8.888, 9.197, 19.754], [2.342, 9.027, 23.469], [8.8, 2.4, 16.368], [8.884, 0.281, 23.832], [8.883, 7.279, 23.844], [7.591, 9.027, 23.466], [9.74, 7.26, 20.198], [10.259, 0.279, 22.365], [6.443, 3.778, 23.892], [3.593, 5.528, 21.884], [7.593, 2.03, 23.462], [3.633, 7.278, 23.839], [5.009, 0.279, 22.368], [6.446, 0.281, 23.892], [1.193, 3.777, 23.898], [3.438, 5.48, 19.751], [7.591, 5.527, 23.469], [9.562, 4.145, 15.641], [6.076, 3.901, 18.451], [1.196, 0.28, 23.892], [1.193, 7.281, 23.902], [6.443, 7.279, 23.894], [2.081, 5.495, 18.208], [4.734, 0.285, 20.245], [2.212, 2.442, 17.784], [5.005, 3.778, 22.366], [8.845, 9.025, 21.884], [4.73, 5.416, 18.172], [4.779, 7.177, 20.196], [0.871, 2.031, 22.078], [5.006, 7.277, 22.368], [7.361, 9.144, 14.112], [5.806, 7.234, 18.367], [7.207, 8.622, 18.732], [2.296, 3.686, 20.035], [5.355, 10.474, 16.397], [4.039, 9.122, 12.201], [10.484, 5.63, 13.523], [7.563, 0.279, 20.124], [1.5, 5.746, 11.961], [9.896, 2.624, 18.066], [6.871, 3.327, 16.626], [5.353, 1.952, 15.699], [6.144, 0.109, 18.508], [4.95, 1.735, 12.141], [9.746, 7.767, 13.575], [3.316, 2.444, 15.404], [4.398, 8.576, 14.204], [4.435, 8.928, 18.259], [5.697, 0.797, 13.802], [7.949, 1.196, 14.986], [6.399, 7.409, 14.53], [3.218, 0.613, 12.02], [0.554, 9.831, 16.422], [8.439, 6.56, 14.754]]}, "structure_after_r2SCAN": {"cell_angstrom": [10.5, 10.5, 29.0], "elements": "Si Si O O Si O O Si O Si Si Si O O O O Si Si O O O O Si O O O O O Si O Si O O O O O Si O Si O Si O O O O O O O O O Si O Si Si Si Si O Si O O O O O Si Si O O O O O O Si O Hf O Hf O O O O O O O O O Hf O Hf Hf O O O O O O Hf Hf O Hf Hf O O O O O O Hf Hf O Hf Hf Hf O O Hf O Hf O O Hf O Hf O O Hf Hf O Hf O O O O O O Hf O O O O Hf O Hf O O O Lu O O Lu O O Lu Lu Sc Sc O O O O O Lu O Lu O", "tags": "01100001000110100010110101011010010101101011100000010111000111101101010122212111112121121221121211112112222111212221222222221211222111221122111111111111111111111111", "positions_angstrom": [[4.136, 7.156, 6.298], [7.186, 0.2, 10.919], [7.142, 1.667, 10.152], [8.192, 3.64, 8.616], [0.783, 10.255, 5.95], [3.46, 0.611, 8.982], [5.888, 6.121, 8.516], [4.892, 5.988, 11.61], [10.328, 5.417, 7.894], [1.398, 2.364, 6.443], [1.23, 7.497, 5.869], [7.892, 0.288, 13.694], [7.759, 9.386, 10.146], [1.045, 3.868, 6.019], [2.304, 4.54, 10.276], [9.166, 0.664, 8.815], [3.33, 0.616, 7.374], [4.938, 7.411, 8.913], [3.433, 0.142, 15.886], [4.761, 0.127, 6.835], [5.974, 3.344, 13.038], [1.475, 7.964, 12.267], [5.347, 4.935, 7.494], [3.704, 2.374, 10.616], [4.253, 4.158, 8.403], [5.676, 10.402, 11.441], [7.31, 9.97, 7.051], [1.225, 7.0, 9.981], [8.987, 8.378, 10.469], [4.71, 5.647, 6.178], [8.171, 2.949, 10.065], [0.608, 2.029, 7.824], [0.932, 1.259, 5.314], [1.232, 1.121, 10.203], [3.703, 7.352, 7.856], [4.887, 4.628, 10.795], [5.804, 9.42, 7.119], [6.312, 5.933, 12.456], [9.535, 5.219, 14.318], [8.168, 1.87, 6.669], [10.491, 1.573, 9.279], [9.794, 10.191, 6.546], [8.258, 0.483, 12.117], [7.708, 4.079, 11.104], [6.293, 7.49, 16.075], [0.265, 6.257, 5.425], [1.03, 7.616, 7.498], [5.348, 8.243, 6.051], [2.071, 10.156, 6.968], [5.714, 8.797, 8.623], [7.937, 3.423, 7.042], [9.746, 2.615, 10.285], [8.584, 0.428, 7.293], [2.819, 0.842, 10.452], [3.706, 3.872, 9.931], [1.299, 8.526, 10.766], [6.418, 3.913, 6.866], [10.377, 4.962, 6.332], [2.784, 7.264, 5.441], [4.804, 7.321, 10.564], [10.396, 9.26, 10.538], [9.0, 1.064, 17.53], [1.307, 1.497, 15.446], [0.256, 6.779, 8.663], [7.061, 4.386, 12.539], [8.813, 7.638, 11.875], [2.973, 2.084, 6.745], [9.327, 7.393, 9.185], [0.846, 8.879, 5.098], [2.612, 9.338, 10.384], [8.918, 4.305, 6.088], [2.928, 1.707, 15.664], [4.731, 0.186, 23.547], [11.35, 7.184, 22.084], [7.217, 1.935, 21.784], [9.872, 5.263, 19.48], [7.214, 5.434, 21.791], [3.649, 6.31, 12.539], [5.954, 2.083, 17.958], [5.874, 3.77, 19.954], [11.127, 5.448, 17.934], [8.241, 4.549, 13.594], [1.965, 8.933, 21.791], [8.234, 5.739, 18.423], [1.963, 5.435, 21.797], [1.856, 7.144, 18.159], [3.387, 0.307, 19.116], [3.438, 1.935, 23.176], [4.809, 9.063, 15.998], [9.979, 3.683, 23.552], [9.94, 1.94, 21.588], [11.146, 0.204, 19.928], [2.979, 8.23, 16.809], [4.693, 1.942, 21.592], [8.689, 3.46, 19.44], [11.35, 3.684, 22.081], [4.558, 1.886, 19.438], [3.194, 7.402, 19.622], [1.962, 3.796, 18.193], [9.881, 1.756, 19.376], [7.215, 8.934, 21.788], [11.076, 8.762, 17.905], [11.211, 3.707, 19.949], [4.691, 8.932, 21.595], [4.728, 3.684, 23.55], [9.937, 5.433, 21.595], [3.436, 5.433, 23.18], [4.294, 9.134, 19.587], [11.111, 8.947, 14.716], [9.876, 9.114, 19.498], [3.436, 8.933, 23.179], [9.735, 2.315, 16.044], [9.979, 0.187, 23.542], [9.978, 7.184, 23.554], [8.685, 8.933, 23.176], [10.839, 7.149, 19.91], [11.353, 0.185, 22.075], [7.538, 3.683, 23.602], [4.688, 5.433, 21.594], [8.687, 1.935, 23.172], [4.728, 7.183, 23.549], [6.103, 0.185, 22.077], [7.54, 0.186, 23.602], [2.288, 3.683, 23.608], [4.483, 5.424, 19.464], [8.685, 5.433, 23.179], [10.134, 4.159, 15.338], [7.132, 3.867, 18.244], [2.29, 0.185, 23.602], [2.288, 7.186, 23.611], [7.537, 7.185, 23.604], [3.105, 5.485, 17.948], [5.793, 0.184, 19.977], [3.161, 2.578, 17.032], [6.1, 3.684, 22.076], [9.939, 8.93, 21.594], [5.752, 5.337, 17.882], [5.844, 7.082, 19.89], [1.965, 1.936, 21.788], [6.1, 7.182, 22.078], [8.145, 9.23, 14.037], [6.813, 7.17, 18.018], [8.21, 8.549, 18.437], [3.376, 3.551, 19.605], [6.198, 10.506, 16.228], [4.069, 9.019, 12.124], [10.685, 5.716, 13.281], [8.616, 0.227, 19.842], [1.705, 5.785, 11.867], [10.919, 2.566, 17.72], [7.779, 3.247, 16.437], [6.15, 2.017, 15.612], [7.176, 0.017, 18.221], [4.857, 1.704, 12.656], [10.1, 7.933, 13.546], [4.025, 2.227, 14.561], [5.025, 8.61, 13.994], [5.459, 8.85, 18.021], [6.342, 0.842, 13.788], [8.73, 1.282, 14.643], [7.003, 7.494, 14.108], [3.226, 0.509, 12.044], [1.441, 9.811, 16.274], [8.938, 6.667, 14.783]]}, "run_times": ["melt and quench of 2 cells with the learned potential PET-MAD, 64 runs (164 atoms): 2,024 to 5,140 s each on 4 vCPUs (AMD EPYC, Intel Xeon).", "r²SCAN relaxation, 128 runs (164 atoms): 130 to 1,020 s each on 16 vCPUs (AMD EPYC, Intel Xeon).", "HSE06 single point, 4 runs (164 atoms): 425 to 596 s each on 16 vCPUs (AMD EPYC)."]}